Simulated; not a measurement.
{"formula": "Ru4Al3B2", "space_group": "P4/mmm", "property": "surface energy and work function", "of": {"face": "(1 0 0)", "termination": "half a plane of Ru2Al, with Al at 1.30 Å beneath it as cut"}, "method": {"name": "r²SCAN on a slab", "program": "dft", "known_error": "In our r²SCAN tests, work functions were 0.2 eV too low on average and up to 0.7 (37 faces of 16 crystals), and five elements' mean surface energies within 21% of measurement; compounds' are untested."}, "notes": ["The surface stress is rough: in our test on one face of a metal, it went from 0.8 to 1.9 N/m with the mesh and the thickness.", "The cut leaves half of one plane on each side, and a face that ends in a whole plane can have very different values.", "The cut breaks 24.2 Ru–Al (2.61 to 2.86 Å), 16.1 Ru–B (2.26 Å), 16.1 Ru–Ru (2.81 to 3.06 Å), 8.1 Al–B (2.33 Å) and 4.0 Al–Al (2.61 Å) bonds per nm², for the two new faces together.", "The slab is bare and stoichiometric. A learned potential (PET-OMat) chose its cut and starting positions, from which r²SCAN relaxed it. A reconstruction may have been missed, and no other thickness was tried."], "structure": {"cell": {"a": 8.484, "c": 2.926}, "sites": [["Ru", "4j", 0.3239, 0.3239, 0], ["Ru", "4l", 0.2551, 0, 0], ["Al", "1b", 0, 0, 0.5], ["Al", "1d", 0.5, 0.5, 0.5], ["Al", "4o", 0.1536, 0.5, 0.5], ["B", "4k", 0.1942, 0.1942, 0.5]], "relaxed_in": "r²SCAN", "starting_structure": "a calculated one from the Materials Project", "slab": {"atoms": 72, "thickness_A": 17.0, "surface_cell": {"a": 2.93, "b": 16.97, "gamma": 90.0}}}, "values": {"surface_energy_J_per_m2": 2.26, "work_function_eV": 4.58, "tensile_surface_stress_averaged_over_directions_N_per_m": 0.0, "outer_atoms_move_out_from_slab_middle_A": {"Ru": -0.19, "Al": 0.05}}, "ground_state": {"method": "r²SCAN", "program": "dft", "energy_above_hull_meV_per_atom": 0, "magnetic_order": "none"}, "notes_on_the_results": {"notes": ["Another cut of this face gives 2.41 J/m², as the mean of its two sides."]}, "run_times": {"this_property": ["The learned potential PET-OMat, first guess at the structure, which DFT may not use (18 atoms): 9 s on 4 vCPUs (AMD EPYC).", "The learned potential PET-OMat, screening and relaxations of candidate slabs, 4 runs: from 57 s (at most 112 atoms, 1 face) to 3.6 min (at most 112 atoms, 8 faces) on 16 vCPUs, summing to 8.2 min.", "r²SCAN relaxation in a fixed cell, 3 runs (cell with vacuum, 6 steps): from 25 s (36 atoms, 52 k-points) to 86 s (108 atoms, 13 k-points) on 16 vCPUs (AMD EPYC), summing to 2.8 min.", "r²SCAN single point, 4 runs: from 18 s (18 atoms, 1,026 k-points) to 4.7 min (108 atoms, 38 k-points, cell with vacuum) on 16 vCPUs, summing to 6.8 min.", "r²SCAN single point, 5 runs: from 69 s (18 atoms, 1,045 k-points) to 5.0 min (36 atoms, 608 k-points) on 4 vCPUs, summing to 14 min.", "r²SCAN single point, 2 runs: 5 s (36 atoms, 684 k-points) and 8 s (108 atoms, 38 k-points, cell with vacuum) on one H100 GPU.", "r²SCAN relaxation in a fixed cell (36 atoms, 65 k-points, cell with vacuum, 6 steps): 1.9 min on 4 vCPUs (Intel Xeon 6975P-C).", "r²SCAN relaxation in a fixed cell, 2 runs (cell with vacuum): 61 s (72 atoms, 39 k-points, 5 steps) and 97 s (108 atoms, 13 k-points, 6 steps) on 16 vCPUs (AMD EPYC).", "Together these used 6.5 vCPU-hours and 13 s of an H100.", "These runs were for 6 cuts of its faces together."]}}